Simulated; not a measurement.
{"formula": "TaCl4", "space_group": "C2/m", "property": "relaxed structure and ground state", "method": {"name": "LDA", "program": "dft", "in_general": "The crystal is relaxed with density functional theory in a plane-wave PAW code, using LDA, the local density approximation, with spin. DFT starts from a learned potential's guess (PET-MAD or PET-OMat) where that lies near the starting structure, and from the starting structure too where the guess goes far. A few collinear magnetic orders are tried wherever a moment survives, and the relaxation keeps the starting symmetry unless such an order lowers it. All this is at 0 K, for perfectly ordered crystals, without zero-point energy, spin–orbit coupling, a Hubbard U or long-range dispersion forces.", "caveats": ["Its PAW files were made for PBE, and in tests two programs' LDA formation energies typically differed by 0.01 eV per atom, and by 0.02 in oxides."]}, "structure": {"cell": {"a": 11.387, "b": 6.652, "c": 8.001, "beta": 131.92}, "sites": [["Ta", "4g", 0, 0.2201, 0], ["Cl", "4i", 0.2216, 0, 0.1824], ["Cl", "4i", 0.3073, 0, 0.8409], ["Cl", "8j", 0.032, 0.2455, 0.3135]], "relaxed_in": "LDA", "starting_structure": "a measured one from the Crystallography Open Database", "before_relaxation": {"space_group": "C2/m", "cell": {"a": 11.898, "b": 6.775, "c": 8.145, "beta": 131.53}, "sites": [["Ta", "4g", 0, 0.2203, 0], ["Cl", "4i", 0.2129, 0, 0.1855], ["Cl", "4i", 0.3129, 0, 0.8363], ["Cl", "8j", 0.023, 0.2438, 0.3017]]}}, "values": {"volume_Å3_per_atom": 22.55, "density_g_per_cm3": 4.75, "formation_energy_eV_per_atom": -1.55, "band_gap_eV": 0.92, "least_direct_gap_eV": 1.05, "magnetic_order": "none"}, "measured": ["Measured at an unlisted temperature: a = 11.898 Å, b = 6.775 Å, c = 8.145 Å and β = 131.53° (Zeitschrift für Kristallographie 211, 818, 1996; COD 8103875). The relaxed volume is 8.2% smaller. In the measured cell, the relaxed fractional coordinates put every atom within 0.13 Å of its measured place."], "notes_on_the_results": {"notes": ["Relaxed TaCl₄: space group C2/m, 10 atoms in the primitive cell, 22.55 Å³ per atom, 4.75 g/cm³", "Neighbours: Ta has 6 Cl (2 at 2.29, 2 at 2.39 and 2 at 2.48 Å) and 1 Ta at 2.93 Å [TaCl₆ octahedron, angles 83 to 105°]. Cl1 has 2 Ta at 2.39 Å (75° apart). Cl2 has 2 Ta at 2.48 Å (97° apart). Cl3 has 1 Ta at 2.29 Å.", "The strongest bonds, judged by their lengths, form chains, and the shortest contact between those is Cl–Cl at 3.39 Å.", "Formation energy: −1.550 eV per atom, from bcc Ta (space group Im-3m) and Cl₂ molecules.", "Magnetism: no moments. No lower state came from starting with parallel or opposed spins.", "Band gap (LDA): 0.92 eV, indirect, from a point near k = (0.36, 0.59, −0.29) to Γ. The least direct gap is 1.05 eV, at Γ. Here k is in the reciprocal axes of the conventional cell."]}, "run_times": {"this_calculation": ["LDA single point, 4 runs (10 atoms): from 4 s (63 k-points, light settings) to 11 s (6×6×6 k-mesh) on 4 vCPUs (Intel Xeon), summing to 30 s.", "LDA relaxation, 2 runs (10 atoms): 9 s (96 k-points, 2 steps) and 12 s (45 k-points, 9 steps) on 4 vCPUs (Intel Xeon).", "LDA relaxation (10 atoms, 180 k-points, 2 steps): 8 s on 16 vCPUs (AMD EPYC).", "LDA single point with band energies (10 atoms, 96 k-points, bands at 172 k-points): 6 s on 16 vCPUs (AMD EPYC).", "LDA single point with band energies (10 atoms, 96 k-points, bands at 28 k-points): 6 s on 4 vCPUs (Intel Xeon).", "Together these used 7.5 vCPU-minutes."]}}